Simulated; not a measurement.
{"subject": "A step of wet etching: the Si–C bond of Si(OH)₂F–CH₃, attacked in water by HF₂⁻, with 3 further water molecules", "context": "The cluster is a free molecule that stands for one site of a low-k organosilicate, with no lattice to hold it. The etchant is met in buffered and dilute HF. Clusters and etchants are crossed systematically, so this needn't be a workable etch, and one step's rate isn't a film's etch rate.", "cluster_smiles": "O[Si:1](O)(F)[CH3:2]", "etchant_smiles": "[F-:3].F", "numbered_atoms": "1 is the centre, 2 leaves it, and 3 or an atom like it attacks. Protons on N, O, S and halogens are free to move, so the names are of the starting forms.", "total_charge": -1, "method": {"search": "A learned potential (OrbMol-v2), with a correction for the solvent that we fitted to DFT, searched at random for the complexes, intermediates and saddles, with protons passing directly or by way of the other molecules. It kept only paths on which the named etchant breaks the named bond, though a water may bind the centre too, and which leave the cluster's other bonds whole. So an attack by another of the molecules, on another bond or on a capping group may be faster. Most of that search ran on a quicker network that we taught to copy the potential, which then refined the lowest. All structures are closed shells, so no path by way of radicals, or of the solid's own electrons and holes, was searched.", "structures_and_vibrations": "B3LYP-D4 in PySCF, in a C-PCM continuum of water with SMD's radii (but at least 2 Å for metals), then converged the lowest candidates, followed each saddle downhill to both its ends by relaxations in short steps, and gave the vibrations, by differences of its forces. Its basis is def2-SVP on H to F, and def2-TZVP on heavier atoms without the main groups' f functions, with diffuse functions on N, chalcogens and halogens. Every structure, vibration and energy here is from DFT or beyond. ", "energies": "Final energies are single points by PySCF, in the def2-TZVPD basis with density fitting, in SMD's continuum of water at 25 °C, with SMD18's radii for Br and I and at least 2 Å for each metal. Elements past Kr have def2's scalar-relativistic core potentials, and there is no other relativity, no spin–orbit coupling and no counterpoise correction. The second continuum is C-PCM, with 1.2 times the van der Waals radii (1.32 Å for H, and at least 2.4 Å for metals) and no surface tensions. The values in a vacuum are on the same structures. There most ions with two or more negative charges don't bind their last electrons, which only the basis holds in. CCSD(T) is a composite estimate of its basis limit in a vacuum, with ωB97M-V's solvation energy added: Hartree–Fock in quadruple zeta, MP2's correlation extrapolated from triple and quadruple zeta (both by PySCF), and Psi4's DLPNO-CCSD(T) less its local MP2 in triple zeta, with its normal cut-offs, but for a tight one on pairs and looser ones on triples. The bases are jun-cc-pV(n+d)Z for H, B to F and Al to Cl, cc-pwCVnZ for the d block, and aug-cc-pwCVnZ less its highest diffuse shell for the heavier p block, with core potentials from Cu on. The d block's outer cores and the heavier p block's d shells are correlated, and other cores are frozen. On 14 small reactions of ours, the local approximation was 0.014 eV (0.6% of their mean size) from canonical CCSD(T) on average, and at most 0.04 eV (3%), and bound every complex a little too weakly.", "charges_and_bond_orders": "Charges, Wiberg's bond orders (both in intrinsic atomic orbitals) and frontier levels are ωB97M-V's in SMD. Atoms are numbered by their lines in that point's own structure, and angles are in degrees.", "free_energies": "A free energy adds to each method's energy the zero-point and thermal terms of a rigid rotor and harmonic oscillator, with Grimme's free-rotor entropy for soft modes, at 1 mol/L. Each state is the lowest arrangement that was found for it, with no symmetry number or entropy of conformers, so values are for one bond. Changes of conformer and of hydrogen bonds, the moves of protons away from an intermediate's centre or within the reactants' and products' complexes, and a metal's uptake of water are all taken to be fast.", "barriers_and_rates": "The barrier is the largest rise in free energy along the path, from the separate reactants, their complex, or any intermediate that is reached before that rise's top. B3LYP-D4, with estimated thermal terms, judges which minima off the path are so reached. But where such a minimum seemed deep enough to raise the barrier, and its way in lay within about 30 kJ/mol of that top, ωB97M-V at 25 °C settles it for all methods. Every method's barrier is along the path that is lowest by ωB97M-V, which needn't be its own lowest. Rates are Eyring's, with no tunnelling or recrossing. The continuum is that of pure water at 25 °C at every temperature, which is a rough stand-in for a hot or concentrated bath, and its own entropy is counted in the energy. Bringing molecules together costs a gas's entropy here, so a barrier from the separate reactants probably grows too fast with temperature, by roughly 15 kJ/mol in 100 K, and these rates give no reliable activation energy."}, "known_errors": "These calculations missed their check against measurements, in every method. On 31 measured rates of molecules in water, ωB97M-V's barriers are 13 kJ/mol (17%) off on average, which is over a hundredfold in rate. It orders 49 of 53 clearly different pairs of molecules' rates rightly, but its differences are about as far off as the measured ones are large. Against 19 etch rates of Si, Ge and their compounds, each taken as one site's barrier, it's 27 kJ/mol (30%) off, and orders only 16 of 21 clear pairs rightly, so it doesn't predict selectivities. Its 22 activation energies are 30 kJ/mol (51%) too low on average. No molecule tested an oxidation, fluoride's attack on Si, or any bond of Si or Ge but Si–O, and nothing tested HfO₂, ZrO₂, a low-k film or any III–V compound but AlN. In our own tests, three new searches in place of the one, with an earlier and less thorough way of following them up, moved 102 barriers by 4 kJ/mol (6%) on average, 13 of them by over 10, and by at most 26. Converging and vibrating the structures again in a triple-zeta basis on every atom moved 21 smaller cases' barriers by 1.2 kJ/mol (1.4%) on average, and by at most 4. The forces leave out the grid's response. Adding it, on a finer grid, moved 34 structures' free energies by 0.3 kJ/mol on average (0.4% of a typical barrier), and by at most 3.", "separate_reactants": {"about": "The zero of every level is the cluster alone at 1 mol/L, and the etchant together with its waters at 1 mol/L, each in the continuum. The etchant's waters are arranged as in a further search, for forms with fewer hydrogen bonds, whose softer vibrations lower the free energy. ", "cluster": {"centre": "Si2", "centre's_charge": 1.91, "centre's_neighbours": [{"atoms": "Si2–C1", "group": "CH₃, which leaves", "length_ang": 1.829, "bond_order": 0.83, "charge": -0.95}, {"atoms": "Si2–O3", "group": "OH", "length_ang": 1.637, "bond_order": 0.77, "charge": -0.91, "hydrogen_bonds_accepted": 0, "angle_from_the_leaving_atom": 110}, {"atoms": "Si2–O4", "group": "OH", "length_ang": 1.637, "bond_order": 0.77, "charge": -0.91, "hydrogen_bonds_accepted": 0, "angle_from_the_leaving_atom": 110}, {"atoms": "Si2–F5", "group": "F", "length_ang": 1.627, "bond_order": 0.61, "charge": -0.6, "hydrogen_bonds_accepted": 0, "angle_from_the_leaving_atom": 110}], "highest_filled_eV": -11.756, "lowest_empty_eV": 0.713}, "etchant_with_its_waters": {"molecules": "HF₂⁻ + 3 H₂O", "highest_filled_eV": -11.33, "imaginary_modes_counted_as_real_per_cm": ["52i"]}}, "mechanism": "direct: no adduct of the new group was found to lie on the path", "lowest_path_found": [{"point": "the reactants' complex", "molecules": "SiCH₅O₂F + HF₂⁻ + 3 H₂O", "free_energy_at_25_C_kJ_per_mol": {"ωB97M-V": 19.6, "PBE0-D3(BJ)": 12.7, "r²SCAN-D4": 7.7, "LC-ωPBE-D3(BJ)": 24.2, "CCSD(T)": 24.5, "ωB97M-V in C-PCM": 12.6}, "energy_without_thermal_terms_by_ωB97M-V_kJ_per_mol": -56.5, "centre": "Si2", "centre's_charge": 1.88, "centre's_neighbours": [{"atoms": "Si2–C5", "group": "CH₃, which leaves", "length_ang": 1.835, "bond_order": 0.82, "charge": -0.94}, {"atoms": "Si2–O1", "group": "OH", "length_ang": 1.629, "bond_order": 0.8, "charge": -0.94, "hydrogen_bonds_accepted": 0, "angle_from_the_leaving_atom": 111}, {"atoms": "Si2–O3", "group": "OH", "length_ang": 1.624, "bond_order": 0.81, "charge": -0.94, "hydrogen_bonds_accepted": 0, "angle_from_the_leaving_atom": 111}, {"atoms": "Si2–F4", "group": "F", "length_ang": 1.645, "bond_order": 0.58, "charge": -0.59, "hydrogen_bonds_accepted": 1, "angle_from_the_leaving_atom": 108}]}, {"point": "saddle 1", "what": "Between the two ends of its descents, Si2–F6 forms, Si2–C5 breaks and H16 moves from F6 to C5.", "unstable_mode_per_cm": "1010i", "that_mode_mostly_changes": ["C5–H16", "F6–H16"], "free_energy_at_25_C_kJ_per_mol": {"ωB97M-V": 152.5, "PBE0-D3(BJ)": 152.7, "r²SCAN-D4": 133.0, "LC-ωPBE-D3(BJ)": 159.9, "CCSD(T)": 161.7, "ωB97M-V in C-PCM": 153.5}, "energy_without_thermal_terms_by_ωB97M-V_kJ_per_mol": 77.3, "centre": "Si2", "centre's_charge": 1.93, "centre's_neighbours": [{"atoms": "Si2–C5", "group": "CH₄, which leaves", "length_ang": 2.068, "bond_order": 0.42, "charge": -0.88}, {"atoms": "Si2–O1", "group": "OH", "length_ang": 1.662, "bond_order": 0.73, "charge": -0.89, "hydrogen_bonds_accepted": 1, "angle_from_the_leaving_atom": 128}, {"atoms": "Si2–O3", "group": "OH", "length_ang": 1.668, "bond_order": 0.72, "charge": -0.92, "hydrogen_bonds_accepted": 0, "angle_from_the_leaving_atom": 115}, {"atoms": "Si2–F4", "group": "F", "length_ang": 1.68, "bond_order": 0.51, "charge": -0.64, "hydrogen_bonds_accepted": 0, "angle_from_the_leaving_atom": 85}, {"atoms": "Si2–F6", "group": "F", "length_ang": 1.701, "bond_order": 0.5, "charge": -0.65, "hydrogen_bonds_accepted": 0, "angle_from_the_leaving_atom": 85}], "other_changing_bonds": [{"atoms": "C5–H16", "length_ang": 1.313, "bond_order": 0.47}, {"atoms": "F6–H16", "length_ang": 2.472, "bond_order": 0}]}, {"point": "the products' complex", "molecules": "SiH₂O₂F₃⁻ + CH₄ + 3 H₂O", "free_energy_at_25_C_kJ_per_mol": {"ωB97M-V": -91.4, "PBE0-D3(BJ)": -78.5, "r²SCAN-D4": -97.1, "LC-ωPBE-D3(BJ)": -76.6, "CCSD(T)": -95.5, "ωB97M-V in C-PCM": -96.6}, "energy_without_thermal_terms_by_ωB97M-V_kJ_per_mol": -167.8, "centre": "Si2", "centre's_charge": 2.0, "centre's_neighbours": [{"atoms": "Si2–C5", "group": "CH₄, which leaves", "length_ang": 3.979, "bond_order": 0, "charge": -0.67}, {"atoms": "Si2–O1", "group": "OH", "length_ang": 1.675, "bond_order": 0.69, "charge": -0.88, "hydrogen_bonds_accepted": 1}, {"atoms": "Si2–O3", "group": "OH", "length_ang": 1.672, "bond_order": 0.69, "charge": -0.89, "hydrogen_bonds_accepted": 1}, {"atoms": "Si2–F4", "group": "F", "length_ang": 1.705, "bond_order": 0.49, "charge": -0.63, "hydrogen_bonds_accepted": 1}, {"atoms": "Si2–F6", "group": "F", "length_ang": 1.642, "bond_order": 0.59, "charge": -0.61, "hydrogen_bonds_accepted": 0}, {"atoms": "Si2–F7", "group": "F", "length_ang": 1.713, "bond_order": 0.5, "charge": -0.66, "hydrogen_bonds_accepted": 0}]}], "barrier": {"at_25_C_kJ_per_mol": {"ωB97M-V": 152.5, "PBE0-D3(BJ)": 152.7, "r²SCAN-D4": 133.0, "LC-ωPBE-D3(BJ)": 159.9, "CCSD(T)": 161.7, "ωB97M-V in C-PCM": 153.5}, "range_over_the_methods_kJ_per_mol": 28.7, "that_range_as_percent_of_ωB97M-V's_barrier": 19, "by_ωB97M-V_it_runs": "from the separate reactants to saddle 1", "its_parts_by_ωB97M-V_kJ_per_mol": {"energy_in_a_vacuum": 52.6, "the_continuum": 24.7, "zero_point_energy": 10.6, "thermal_enthalpy": -7.5, "minus_T_times_entropy": 72.1}, "the_same_rise_by_the_structures'_B3LYP-D4_kJ_per_mol": 173.0}, "rates": [{"celsius": 25, "barrier_by_ωB97M-V_kJ_per_mol": 152.5, "log10_of_the_rate_per_second_with_1_mol_per_L_of_etchant": {"ωB97M-V": -13.9, "PBE0-D3(BJ)": -14.0, "r²SCAN-D4": -10.5, "LC-ωPBE-D3(BJ)": -15.2, "CCSD(T)": -15.5, "ωB97M-V in C-PCM": -14.1}, "log10_of_the_dilute_rate_constant_from_the_separate_reactants_by_ωB97M-V_L_per_mol_s": -13.9}, {"celsius": 80, "barrier_by_ωB97M-V_kJ_per_mol": 165.0, "log10_of_the_rate_per_second_with_1_mol_per_L_of_etchant": {"ωB97M-V": -11.5, "PBE0-D3(BJ)": -11.6, "r²SCAN-D4": -8.7, "LC-ωPBE-D3(BJ)": -12.6, "CCSD(T)": -12.9, "ωB97M-V in C-PCM": -11.7}}], "another_path": {"mechanism": "associative: the centre takes a new group, and the bond breaks afterwards", "points": ["the reactants' complex", {"point": "saddle 2", "what": "Between the two ends of its descents, Si2–F7 forms and H19 moves from O9 to F6.", "unstable_mode_per_cm": "149i", "that_mode_mostly_changes": ["Si2–F7"], "free_energy_at_25_C_kJ_per_mol": {"ωB97M-V": 50.2, "PBE0-D3(BJ)": 50.5, "r²SCAN-D4": 39.6, "LC-ωPBE-D3(BJ)": 58.0, "CCSD(T)": 56.6, "ωB97M-V in C-PCM": 47.4}, "energy_without_thermal_terms_by_ωB97M-V_kJ_per_mol": -25.2, "centre": "Si2", "centre's_charge": 1.87, "centre's_neighbours": [{"atoms": "Si2–C5", "group": "CH₃, which leaves", "length_ang": 1.856, "bond_order": 0.78, "charge": -0.94}, {"atoms": "Si2–O1", "group": "OH", "length_ang": 1.647, "bond_order": 0.76, "charge": -0.92, "hydrogen_bonds_accepted": 0, "angle_from_the_leaving_atom": 118}, {"atoms": "Si2–O3", "group": "OH", "length_ang": 1.66, "bond_order": 0.73, "charge": -0.93, "hydrogen_bonds_accepted": 0, "angle_from_the_leaving_atom": 119}, {"atoms": "Si2–F4", "group": "F", "length_ang": 1.661, "bond_order": 0.55, "charge": -0.64, "hydrogen_bonds_accepted": 0, "angle_from_the_leaving_atom": 102}, {"atoms": "Si2–F7", "group": "F", "length_ang": 2.275, "bond_order": 0.18, "charge": -0.66, "hydrogen_bonds_accepted": 2, "angle_from_the_leaving_atom": 83}], "other_changing_bonds": [{"atoms": "F6–H19", "length_ang": 1.055, "bond_order": 0.5}, {"atoms": "O9–H19", "length_ang": 1.326, "bond_order": 0.33}]}, {"point": "intermediate 1", "what": "an adduct", "molecules": "SiCH₅O₂F₂⁻ + HF + 3 H₂O", "free_energy_at_25_C_kJ_per_mol": {"ωB97M-V": 33.7, "PBE0-D3(BJ)": 36.2, "r²SCAN-D4": 25.6, "LC-ωPBE-D3(BJ)": 41.3, "CCSD(T)": 38.0, "ωB97M-V in C-PCM": 33.3}, "energy_without_thermal_terms_by_ωB97M-V_kJ_per_mol": -47.1, "centre": "Si2", "centre's_charge": 1.85, "centre's_neighbours": [{"atoms": "Si2–C5", "group": "CH₃, which leaves", "length_ang": 1.868, "bond_order": 0.77, "charge": -0.93}, {"atoms": "Si2–O1", "group": "OH", "length_ang": 1.699, "bond_order": 0.67, "charge": -0.88, "hydrogen_bonds_accepted": 1, "angle_from_the_leaving_atom": 120}, {"atoms": "Si2–O3", "group": "OH", "length_ang": 1.682, "bond_order": 0.71, "charge": -0.92, "hydrogen_bonds_accepted": 0, "angle_from_the_leaving_atom": 121}, {"atoms": "Si2–F4", "group": "F", "length_ang": 1.745, "bond_order": 0.45, "charge": -0.63, "hydrogen_bonds_accepted": 1, "angle_from_the_leaving_atom": 95}, {"atoms": "Si2–F6", "group": "F", "length_ang": 1.789, "bond_order": 0.43, "charge": -0.65, "hydrogen_bonds_accepted": 1, "angle_from_the_leaving_atom": 91}]}, {"point": "saddle 3", "what": "Between the two ends of its descents, Si2–C5 breaks and H16 moves from F7 to C5.", "unstable_mode_per_cm": "1008i", "that_mode_mostly_changes": ["F7–H16", "C5–H16"], "free_energy_at_25_C_kJ_per_mol": {"ωB97M-V": 152.8, "PBE0-D3(BJ)": 152.5, "r²SCAN-D4": 132.5, "LC-ωPBE-D3(BJ)": 160.2, "CCSD(T)": 162.5, "ωB97M-V in C-PCM": 153.4}, "energy_without_thermal_terms_by_ωB97M-V_kJ_per_mol": 76.5, "centre": "Si2", "centre's_charge": 1.93, "centre's_neighbours": [{"atoms": "Si2–C5", "group": "CH₄, which leaves", "length_ang": 2.08, "bond_order": 0.41, "charge": -0.88}, {"atoms": "Si2–O1", "group": "OH", "length_ang": 1.658, "bond_order": 0.74, "charge": -0.9, "hydrogen_bonds_accepted": 1, "angle_from_the_leaving_atom": 130}, {"atoms": "Si2–O3", "group": "OH", "length_ang": 1.67, "bond_order": 0.72, "charge": -0.92, "hydrogen_bonds_accepted": 0, "angle_from_the_leaving_atom": 113}, {"atoms": "Si2–F4", "group": "F", "length_ang": 1.699, "bond_order": 0.51, "charge": -0.65, "hydrogen_bonds_accepted": 0, "angle_from_the_leaving_atom": 85}, {"atoms": "Si2–F6", "group": "F", "length_ang": 1.679, "bond_order": 0.51, "charge": -0.64, "hydrogen_bonds_accepted": 0, "angle_from_the_leaving_atom": 85}], "other_changing_bonds": [{"atoms": "C5–H16", "length_ang": 1.31, "bond_order": 0.48}, {"atoms": "F7–H16", "length_ang": 1.264, "bond_order": 0.3}]}, "the products' complex"], "barrier_at_25_C_kJ_per_mol": {"ωB97M-V": 152.8, "PBE0-D3(BJ)": 152.5, "r²SCAN-D4": 132.5, "LC-ωPBE-D3(BJ)": 160.2, "CCSD(T)": 162.5, "ωB97M-V in C-PCM": 153.4}}, "net_reaction": {"about": "That bond's reaction with the neutral reagent, between separate molecules in the continuum with no explicit water, each at 1 mol/L but for water, which is pure. Against eight measured equilibria, ωB97M-V's net reactions are 28 kJ/mol (109%) too favourable for the four in which HF replaces a borate's OH, and 6 (47%) off on average for the rest. Against the NBS tables (Wagman et al., J. Phys. Chem. Ref. Data 11, Suppl. 2, 1982), ωB97M-V in SMD hydrates a lone HF 14 kJ/mol (43%) too weakly, and a water 4 kJ/mol (16%) too strongly, which by itself makes the side with HF too high.", "smiles": "C[Si](O)(O)F + F >> C + O[Si](O)(F)F", "free_energy_at_25_C_kJ_per_mol": {"ωB97M-V": -122.6, "PBE0-D3(BJ)": -116.4, "r²SCAN-D4": -130.4, "LC-ωPBE-D3(BJ)": -116.3, "CCSD(T)": -126.2, "ωB97M-V in C-PCM": -128.7}, "energy_without_thermal_terms_by_ωB97M-V_kJ_per_mol": -120.8}, "other_saddles_or_held_points": {"about": "These are the structures' own B3LYP-D4 energies, with no thermal terms, above the reactants' complex. None is on the paths above.", "list": [{"between": ["intermediate 1", "an adduct"], "is_a_saddle": true, "energy_kJ_per_mol": 117.0, "changing_bonds_ang": ["Si–F 2.07", "F–H 1.27", "O–H 1.43", "O–H 1.07", "O–H 1.10"]}, {"between": ["the reactants' complex", "an adduct"], "is_a_saddle": true, "energy_kJ_per_mol": 127.8, "changing_bonds_ang": ["Si–F 2.01"]}, {"between": ["the products' complex", "an adduct"], "is_a_saddle": true, "energy_kJ_per_mol": 178.9, "changing_bonds_ang": ["Si–C 2.19", "O–H 1.20", "C–H 1.44"]}]}, "starts_in_the_search": 7735, "series": ["Si–CH₃, with OH or F on the centre, in which what changes is the number of F groups on the centre", "Si(OH)₂F–CH₃ with each etchant"], "structures_ang": {"the separate cluster": ["C 1.199 0.832 0.061", "Si -0.300 -0.211 0.174", "O -0.021 -1.671 -0.510", "O -1.580 0.573 -0.477", "F -0.668 -0.489 1.735", "H 2.050 0.339 0.557", "H 1.465 1.008 -0.993", "H 1.029 1.806 0.545", "H -0.723 -2.337 -0.564", "H -2.451 0.149 -0.529"], "the reactants' complex": ["O -1.543 -0.876 1.014", "Si -0.595 0.294 1.635", "O -0.490 1.634 0.724", "F 0.920 -0.343 1.706", "C -1.120 0.709 3.344", "F -1.570 -0.413 -2.916", "F -0.970 -1.945 -1.294", "O -0.017 1.610 -1.875", "O 2.445 0.402 -2.112", "O 1.654 -1.830 -0.731", "H -1.343 -1.287 0.130", "H -0.318 1.597 -0.265", "H -1.105 -0.187 3.985", "H -0.449 1.463 3.784", "H -2.143 1.116 3.343", "H -1.305 -1.127 -2.190", "H -0.609 0.958 -2.306", "H 0.889 1.231 -1.986", "H 1.618 -1.496 0.182", "H 2.221 -0.425 -1.612", "H 0.704 -1.926 -0.984", "H 3.125 0.841 -1.579"], "saddle 1": ["O -0.945 0.902 -0.873", "Si 0.709 1.058 -0.875", "O 1.360 2.348 -1.708", "F 0.682 1.950 0.548", "C 2.095 -0.119 0.110", "F 0.927 -0.019 -2.173", "F 0.066 -1.593 0.485", "O -1.235 -0.973 2.731", "O -2.504 1.176 1.413", "O -1.836 -1.673 -1.402", "H -1.304 0.105 -1.321", "H 1.560 2.158 -2.636", "H 2.556 -1.031 -0.295", "H 2.276 0.001 1.185", "H 2.688 0.686 -0.368", "H 0.931 -0.721 0.198", "H -0.574 -0.672 3.373", "H -0.715 -1.224 1.930", "H -1.958 1.147 0.596", "H -2.117 0.461 1.964", "H -1.145 -1.804 -0.710", "H -1.516 -2.163 -2.173"], "the products' complex": ["O -0.295 -1.738 0.117", "Si -1.752 -0.914 0.051", "O -1.894 0.739 0.251", "F -1.512 -0.669 -1.619", "C 1.116 0.714 2.278", "F -3.111 -1.769 -0.294", "F -2.023 -1.187 1.720", "O 0.699 0.541 -2.790", "O -0.155 2.569 -1.001", "O 2.131 -1.031 -0.997", "H -0.080 -2.059 1.006", "H 2.507 -1.830 -1.397", "H 1.200 -0.374 2.418", "H 1.877 1.225 2.885", "H 0.114 1.043 2.587", "H -2.033 1.006 1.172", "H 1.347 0.035 -2.247", "H -0.147 0.116 -2.546", "H 1.266 0.956 1.216", "H -0.781 1.973 -0.537", "H 1.275 -1.323 -0.601", "H 0.250 1.977 -1.672"], "saddle 2": ["O -1.396 -1.875 0.941", "Si -0.660 -0.912 2.056", "O 0.810 -1.406 2.648", "F -1.537 -1.460 3.357", "C -1.079 0.895 2.058", "F -1.267 -2.139 -1.868", "F 0.742 -0.314 0.367", "O 0.898 2.122 -0.580", "O 0.906 -1.189 -2.019", "O 0.813 1.277 -3.178", "H -1.191 -1.803 -0.009", "H 1.515 -1.182 2.019", "H -1.874 1.108 2.790", "H -1.425 1.219 1.066", "H -0.198 1.501 2.320", "H 0.944 -0.865 -1.067", "H 0.811 1.227 -0.154", "H 0.123 2.619 -0.280", "H -0.307 -1.724 -2.008", "H 0.896 -0.355 -2.557", "H 1.628 1.557 -3.621", "H 0.847 1.699 -2.281"], "intermediate 1": ["O 1.211 0.727 -0.346", "Si -0.305 0.494 -1.078", "O -1.418 -0.519 -0.328", "F -0.907 1.792 -0.080", "C -0.700 1.348 -2.692", "F 0.376 -0.915 -1.944", "F 0.941 -2.190 2.268", "O -1.235 1.477 2.586", "O 1.262 -3.032 -0.386", "O 1.148 0.192 2.303", "H 1.894 0.140 -0.704", "H -1.362 -1.438 -0.625", "H -1.172 2.331 -2.555", "H 0.222 1.484 -3.281", "H -1.374 0.719 -3.296", "H 1.017 -1.147 2.301", "H -1.236 1.612 1.611", "H -1.985 0.887 2.757", "H 1.133 -2.719 0.531", "H 0.958 -2.291 -0.948", "H 1.249 0.442 1.346", "H 0.283 0.607 2.559"], "saddle 3": ["O -0.844 0.670 -1.106", "Si 0.807 0.807 -1.041", "O 1.496 2.127 -1.795", "F 0.808 1.539 0.491", "C 2.220 -0.474 -0.212", "F 0.991 -0.134 -2.420", "F 0.179 -1.778 0.517", "O -1.291 -0.746 2.459", "O -2.318 1.376 1.088", "O -1.807 -1.933 -1.340", "H -1.351 0.996 -0.322", "H 1.595 2.903 -1.225", "H 2.589 -1.369 -0.731", "H 2.523 -0.446 0.843", "H 2.797 0.353 -0.670", "H 1.040 -0.978 0.053", "H -0.691 -0.483 3.173", "H -0.707 -1.143 1.764", "H -3.258 1.197 0.934", "H -2.001 0.626 1.653", "H -1.146 -2.135 -0.646", "H -1.630 -0.976 -1.467"]}, "run_times": ["search by a learned potential (OrbMol-v2) plus a model of solvation, 2 runs (12 to 22 atoms): 333 to 1,050 s each on 16 vCPUs (AMD EPYC).", "convergence of saddles, with the descents to their ends, by B3LYP-D4 in C-PCM water, in PySCF, 7 runs (22 atoms): 42 to 653 s each on 8 vCPUs (AMD EPYC).", "relaxation of the lowest candidates by B3LYP-D4 in C-PCM water, in PySCF, 3 runs (22 atoms): 238 to 314 s each on 8 vCPUs (AMD EPYC).", "vibrations by B3LYP-D4 in C-PCM water, in PySCF, 6 runs (22 atoms): 393 to 825 s each on 16 vCPUs (AMD EPYC, Intel Xeon).", "search by a learned potential (OrbMol-v2) plus a model of solvation, 4 runs (2 to 10 atoms): 11 to 195 s each on 4 vCPUs (AMD EPYC).", "relaxation of the lowest candidates by B3LYP-D4 in C-PCM water, in PySCF, 5 runs (2 to 12 atoms): 12 to 105 s each on 4 vCPUs (AMD EPYC).", "vibrations by B3LYP-D4 in C-PCM water, in PySCF, 5 runs (2 to 12 atoms): 7 to 189 s each on 4 vCPUs (AMD EPYC, Intel Xeon).", "def2-TZVPD single points in PySCF, in four functionals in SMD water, and in ωB97M-V also in C-PCM and a vacuum, 11 runs (2 to 22 atoms): 11 to 626 s each on 4 vCPUs (AMD EPYC, Intel Xeon)."]}